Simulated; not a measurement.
{"formula": "AlPSe4", "space_group": "C2/c", "property": "large polarons", "method": {"name": "r²SCAN+rVV10, by Fröhlich's model and Feynman's solution of it, from the band masses, the Born charges and the vibrations at Γ, with the response to a field in r²SCAN", "program": "dft", "known_error": "In our tests on six simple semiconductors and halides, the electrons' coupling lay within 20% of the value that follows from measurements in five (listed by Devreese, arXiv:cond-mat/0004497) and was half of it in CuCl (whose measured phonon we took from memory), and holes, edges of d or f bands and compounds of Pb, Bi or Po weren't tested."}, "notes": ["Spin–orbit coupling is left out. Where an edge is made of the levels of Se, other than s levels, it can change that carrier's mass severalfold, and the other values change with the mass.", "Masses are in electron masses, at the polar phonons' energy from each band edge, and α is the Fröhlich coupling. The model leaves out short-range forces, which can trap a carrier whatever its α.", "Here k is in the reciprocal vectors of the cell that is given.", "The remaining notes are on the crystal's structure and ground state.", "The gap in r²SCAN+rVV10 is typically 20 to 30% too narrow, by our tests."], "caution": "The crystal's structure or ground state is in some doubt; see the notes after the results.", "values": {"electron_frohlich_coupling": 0.571, "electron_polaron_binding_meV": 26, "electron_polaron_mass_m_e": 0.88, "hole_frohlich_coupling": 0.83, "hole_polaron_binding_meV": 37, "hole_polaron_mass_m_e": 2.3, "mean_longitudinal_polar_phonon_meV": 44}, "structure": {"cell": {"a": 11.157, "b": 5.969, "c": 11.223, "beta": 115.99}, "sites": [["Al", "4e", 0, 0.0608, 0.25], ["P", "4e", 0, 0.5603, 0.25], ["Se", "8f", 0.046, 0.2113, 0.9211], ["Se", "8f", 0.1722, 0.3333, 0.2953]], "relaxed_in": "r²SCAN+rVV10", "starting_structure": "a calculated one from the Open Quantum Materials Database"}, "ground_state": {"method": "r²SCAN+rVV10", "program": "dft", "energy_above_hull_meV_per_atom": 18, "magnetic_order": "none"}, "notes_on_the_results": {"notes": ["ε∞ is 5.12 and ε₀ is 6.37, and 1/ε∞ − 1/ε₀, as a mean over directions, is 0.0344. The longitudinal polar modes that screen most lie between 38 and 56 meV.", "Electrons, at the zone-boundary point k = (1, 0, 0): the conductivity mass is 0.80, and α uses ⟨√m⟩² = 0.81. Summed over the polar modes, α is 0.57, and with a mean phonon of 45 meV the length √(ħ/2mω) is 10.3 Å. The polaron is bound by 25.6 meV, and its mass is 0.88.", "Holes, at a point near k = (0.65, 0, −0.34): the conductivity mass is 2.0, and α uses ⟨√m⟩² = 1.8. Summed over the polar modes, α is 0.83, and with a mean phonon of 44 meV the length √(ħ/2mω) is 7.0 Å. The polaron is bound by 36.8 meV, and its mass is 2.3.", "Each band within 0.12 eV of an edge is calculated out to 0.4 Å⁻¹ from it, and interpolated smoothly between the calculated directions. The conductivity mass is from the carriers' mean squared speed in those bands, by Boltzmann's weights. Their kT is set to two fifths of the phonons' energy, so that a parabolic band's current would be carried at that energy.", "For the coupling and the range of masses, a band is taken as a parabola in each direction, which understates α and the polaron's mass where it flattens further out. Where it doesn't reach the phonons' energy, the parabola is fitted where it comes nearest to that, and is rough. In the coupling, a split-off band counts by its Boltzmann factor at 300 K, or is left out if it's over 0.04 eV away and flat in some direction. A polaron's mass is the conductivity mass times the factor that Feynman's whole solution gives for the ellipsoid that best fits its band.", "The remaining notes are on the crystal's structure and ground state.", "The crystal's relaxation began in space group P-1 with 12 atoms in the primitive cell, and ended within 0.03 Å of the higher symmetry of space group C2/c.", "The crystal lies 18 meV per atom above another structure of this formula, one built by analogy with a form of AlPS₄, in space group P-42c."]}, "run_times": {"this_property": ["r²SCAN+rVV10 finite-difference Γ-point phonons with their ground state (12 atoms, 60 k-points): 2.0 min on 16 vCPUs (AMD EPYC).", "r²SCAN DFPT permittivity and Born charges with their ground state (12 atoms, 60 k-points, further k-points of its own for the field's response): 41 s on 16 vCPUs (Intel Xeon).", "r²SCAN+rVV10 single point with band energies, 2 runs (12 atoms, 32 k-points): 9 s (bands at 189 k-points) and 38 s (bands at 393 k-points) on 16 vCPUs.", "r²SCAN+rVV10 single point with band energies (12 atoms, 32 k-points, bands at 1 k-point): 24 s on 4 vCPUs (Intel Xeon).", "Together these used 58 vCPU-minutes."]}}